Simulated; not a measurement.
{"subject": "Diffusion of one Mo adatom on Co(0001) with a quarter monolayer of O", "series": ["Adatoms on Co(0001) with a quarter monolayer of O, in which the adatom changes", "Mo adatoms on Co(0001), with a quarter monolayer of an adsorbate, in which the adsorbate changes"], "substrate": "The cell has Co₆₄O₄ and one adatom, in 10.06 × 10.06 Å at 60°, and is 23.2 Å high. It was cut from the hcp crystal (a = 2.516 Å in RPBE, and r²SCAN+rVV10's c/a of 1.626), with close-packed rows along x, and its lowest 32 atoms are held. The added element's arrangement is a chosen model, p(2×2) and begun in the hcp hollows, and wasn't compared with others, such as mixed, clustered or misfitted ones. In RPBE the slab's moments of over 0.3 μB are all parallel. The clean slab was relaxed in each semilocal method, also from one random shake, which found nothing lower by over 0.02 eV. No other reconstruction was tried, whatever the real face does.", "method": {"RPBE": "Plane-wave PAW in the DFT code, with a cutoff of 510 eV (the middle of a smooth one), 3 × 3 k-points centred on Γ, Gaussian smearing of 0.15 eV extrapolated to zero, and a dipole correction. Spin is collinear, with a free moment. Each site and saddle is converged to 0.03 eV/Å on DFT's own forces, and each saddle's DFT curvature along its path is negative or nearly zero, unless a doubt says otherwise. Forces had an SCF tolerance of 1e-6 eV an atom, which is looser than the default. Each energy had the default, and the program's search for lower electronic states. In a magnetic slab that search keeps the order of the slab's moments.", "r²SCAN+rVV10": "Converged in the same way at its own lattice constant (-2.1%), with a cutoff of 570 eV. Its points began at RPBE's, and it had no search of its own for other sites or paths.", "search": "The learned potential PET-MAD-S v1.6.0, corrected to this case's 108 RPBE points, proposed the structures. From 9 unlike places it found 9 sites and traced 3 paths between sites. Exchange with the surface's atoms isn't covered. Every energy here is DFT's, but which sites a saddle joins, and the stability of each point in other directions, rest on that corrected potential.", "left_out": "The energies have no zero-point or thermal part, and no spin–orbit coupling. The cell is neutral, and the surface has no defects but those named."}, "known_errors": ["No measurement on a strained, capped, alloyed or partly covered metal was compared. Against 87 measured barriers on flat faces, mostly of metals, r²SCAN+rVV10's median error is 26% (0.08 eV), more often too high than too low, which misses our mark of 20%. Between cases that share an adatom or a substrate and differ by over 0.1 eV, it has the right order in 169 of 186 pairs, with a mean error of 47% of the mean difference. The measurements have errors too, and those of different laboratories sometimes differ severalfold. On the 67 that all three have, the median errors are 25% in r²SCAN+rVV10, 26% in PBEsol and 19% in RPBE.", "Against 26 measured adsorption energies of metal atoms, nearly all on metals, r²SCAN+rVV10's median error is 26% (0.53 eV; always guessing the measured median gives 15%), and it binds too strongly in 21. That misses our mark of 10%.", "A harder search from other starts, begun on another potential, was made for 24 random cases of this sort. It changed none of 31 barriers by over 0.03 eV, and 2 more had a value in only one of the searches. Rearranged structures are only met by chance, and it met one over 0.1 eV below the usual search's lowest in 1 of those cases. In one its lowest site was 1.6 eV (20%) higher.", "In 15 random cases on flat metals, two more layers with a finer k-mesh and more vacuum changed barriers by a mean of 0.01 eV (2% of their mean size) and at most 0.03 eV, and adsorption energies by a mean of 0.04 eV (1% or less of their mean size) and at most 0.14 eV. In 1 case the larger cell gave no barrier. In one more the two cells' lowest sites were unlike structures, 2.8 eV apart.", "In 11 random cases on flat metals, a wider cell changed barriers by a mean of 0.01 eV (3% of their mean size) and at most 0.07 eV, and adsorption energies by a mean of 0.04 eV (1% of their mean size) and at most 0.11 eV. In one more the two cells' lowest sites were unlike structures, 1.1 eV apart."], "meanings": "An adsorption energy is from the clean slab and the free atom, and is negative where the atom binds. A barrier for hopping is the highest saddle on the lowest route that was found from the adatom's lowest site to a copy of it, less that site's energy. A structure counts as rearranged, and not as a site, if an atom of the slab has left its place, or if the adatom lies over 2 Å below where it would touch the slab from above (by covalent radii). The capping O isn't counted in that height, so a site may lie between the caps or under them. At a site the O may have moved to the next hollow, but not off the slab.", "doubts": ["Some of these results are doubtful; see the notes after them."], "energies_eV": {"adsorption energy": {"RPBE": -4.781, "r²SCAN+rVV10": -4.764}, "adsorption energy in the rearranged structure": {"RPBE": -5.838}}, "not_found": ["RPBE has no barrier for hopping in the easiest direction, as the paths that were tried lead down into a rearranged structure."], "sites_and_saddles_in_RPBE": {"lowest site": {"nearest_neighbours_A": "1 O at 1.78, 1 O at 1.80, 1 Co at 2.28, 1 Co at 2.56", "height_over_the_clean_slab's_outermost_atom_A": 0.74, "most_displaced_atom_of_the_slab": "O, by 1.93 Å, with its neighbours 1 Mo at 1.80 Å", "adatom's_Bader_charge_e": 1.48, "adatom's_Hirshfeld_moment_muB_along_the_top_layer's": -0.61, "change_in_the_work_function_eV": -0.16, "atoms_around_the_adatom_A": "Mo 0.00 0.00 0.00; O 1.11 1.34 0.39; O -1.74 -0.29 0.34; Co 0.51 -0.85 -2.05; Co -0.81 1.38 -2.00; Co -2.08 -0.74 -1.69; Co 1.69 1.41 -1.71; Co -0.78 -2.91 -1.84; Co 2.96 -0.76 -1.93; Co 1.72 -2.92 -1.95; Co -0.83 -0.07 -3.90; Co 0.49 3.58 -1.86; Co -3.32 1.41 -1.95"}, "rearranged structure": {"energy_over_the_lowest_site_eV": -1.057, "nearest_neighbours_A": "1 O at 1.71, 2 O at 1.82, 1 Co at 2.48", "height_over_the_clean_slab's_outermost_atom_A": 1.04, "most_displaced_atom_of_the_slab": "O, by 2.94 Å, with its neighbours 1 Mo at 1.82 Å", "adatom's_Bader_charge_e": 2.06, "adatom's_Hirshfeld_moment_muB_along_the_top_layer's": -0.14, "change_in_the_work_function_eV": 0.5, "atoms_around_the_adatom_A": "Mo 0.00 0.00 0.00; O 0.96 -0.55 1.31; O -1.65 -0.74 -0.13; O -0.15 1.81 -0.15; Co 0.87 -0.52 -2.26; Co -0.44 1.76 -2.11; Co -1.76 -0.52 -2.10; Co -0.41 -2.63 -2.15; Co 2.07 1.67 -2.23; Co 3.32 -0.49 -2.22; Co 2.11 -2.65 -2.23; Co -2.97 1.70 -2.25; Co -0.47 0.25 -4.12"}}, "clean_surface": {"work_function_eV": {"RPBE": 5.34, "r²SCAN+rVV10": 5.63}, "top_layer's_d_band_centre_from_the_Fermi_level_eV": {"RPBE": {"Co": -1.46}}, "largest_Hirshfeld_moment_of_an_atom_muB": {"RPBE": 1.83, "r²SCAN+rVV10": 1.89}}, "free_atom": {"moment_muB": {"RPBE": 6.0, "r²SCAN+rVV10": 6.0}}, "notes_on_the_results": {"doubts": ["The search met a structure in which the atom has gone beneath the surface, or displaced or reacted with its atoms, and which is 1.06 eV lower in RPBE. So any barriers are those of a metastable adatom, and the barrier to that structure, which wasn't calculated, may be lower."]}, "run_times": ["r²SCAN+rVV10 relaxation of a bulk metal in the DFT code (2 atoms): 14 s on 8 vCPUs (AMD EPYC).", "r²SCAN+rVV10 relaxation of a clean slab (68 atoms): 439 s on 16 vCPUs (AMD EPYC).", "RPBE relaxation of a bulk metal in the DFT code (2 atoms): 13 s on 8 vCPUs (AMD EPYC).", "RPBE relaxation of a clean slab, 2 runs (68 atoms): 56 to 836 s each on 16 vCPUs (AMD EPYC, Intel Xeon).", "search for sites and paths on the learned potential PET-MAD-S v1.6.0 (69 atoms): 398 s on 8 vCPUs (AMD EPYC).", "RPBE single points that steer the search in the DFT code, 22 runs (69 atoms): 278 to 1,027 s each on 16 vCPUs (AMD EPYC, AMD EPYC 9755, AMD EPYC 9R45, Intel Xeon, Intel Xeon Platinum 8488C).", "search for sites and paths on the learned potential PET-MAD-S v1.6.0, corrected to the DFT points so far, 3 runs (69 atoms): 211 to 5,824 s each on 8 vCPUs (AMD EPYC, Intel Xeon).", "search for sites and paths on the learned potential PET-MAD-S v1.6.0, corrected to the DFT points so far, 4 runs (69 atoms): 226 to 4,329 s each on 16 vCPUs (AMD EPYC, Intel Xeon).", "RPBE points that settle a minimum, and its search for lower states, in the DFT code, 7 runs (69 atoms): 533 to 2,720 s each on 16 vCPUs (AMD EPYC, Intel Xeon, Intel Xeon 6975P-C, Intel Xeon Platinum 8488C).", "RPBE points that settle a saddle, and its search for lower states, in the DFT code, 6 runs (69 atoms): 482 to 669 s each on 16 vCPUs (AMD EPYC, Intel Xeon, Intel Xeon 6975P-C).", "RPBE single point of a clean slab, with the search for lower states, in the DFT code (68 atoms): 517 s on 16 vCPUs (Intel Xeon).", "RPBE states of a free atom in the DFT code (1 atoms): 12 s on 8 vCPUs (AMD EPYC).", "r²SCAN+rVV10 single point of a clean slab, with the search for lower states, in the DFT code (68 atoms): 590 s on 16 vCPUs (Intel Xeon 6975P-C).", "r²SCAN+rVV10 states of a free atom in the DFT code (1 atoms): 34 s on 8 vCPUs (AMD EPYC).", "r²SCAN+rVV10 points that settle a minimum, and its search for lower states, in the DFT code (69 atoms): 1,853 s on 16 vCPUs (Intel Xeon)."]}